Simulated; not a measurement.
{"formula": "SrCu(CO3)2", "space_group": "P-1", "property": "orbital make-up of the electronic states", "method": {"name": "r²SCAN+U (U = 3 eV on Cu), with Löwdin's projections of the states", "program": "our DFT code", "known_error": "In our tests on eleven compounds of Cr to Ni, VASP's U, which acts on other orbitals than our DFT code's, gave the d states 1 to 9 points more of the valence edge, in one made the lowest empty state another band's, and moved the d states' centre up by up to 0.4 eV and the anion's p down by up to 0.6 in the five where those were compared, while another choice of orbitals often changes a share by 10 to 60% of itself."}, "notes": ["Our DFT code projects the states on free atoms' orbitals, made orthogonal by Löwdin's method, and our own script averages over energy, so counts and shares are approximate.", "A shell's centre is the mean energy of the middle 80% of its filled states, over all its element's atoms, and its marks are the means around their 10% and 90% points. Its count includes its share of the bonds, so a formally empty shell has one too.", "What a shell has below the lowest energy that is counted, as in the 2s bands of N, O and F, is left out, so its count can be short.", "Energies are from the valence-band top, and states are counted down to −12 eV. A shell may have gaps between its marks, so its centre is a mean and needn't be a level. Weight in a distant band can pull a mark far out, and the centre too.", "The U lowers the filled states of the shell that it acts on and raises the empty ones, so these figures depend on its size.", "The shares of the highest filled and the lowest empty state are means over any states that are degenerate with them. Those within 0.3 eV can differ, since a flatter band nearby can outweigh that state.", "The rest of the states lies in shells that aren't named, such as most elements' outer s, or in no orbital, as between the atoms. Most metals' empty p shells aren't projected on, so their neighbours' counts and shares take in part of that weight.", "The empty d shell of Sr is projected on for the shares, and not for the counts.", "The d shell of Sr is wide enough to take in part of the neighbours' states, so its weight in the filled states can be too high.", "The remaining notes are on the crystal's structure and ground state.", "In our tests on ten oxides and oxychlorides of divalent Cu, the gap in r²SCAN with a U missed measured ones by 0.4 eV on average, and was from 1.0 too narrow to 0.4 too wide.", "r²SCAN+U can choose the wrong magnetic order, or give one to a crystal that really has none.", "With a U, an order of the d orbitals can distort a crystal far more than it really does."], "caution": "The crystal's structure or ground state is in some doubt; see the notes after the results.", "values": {"filled_shells": {"Cu 3d": {"electrons_per_atom": 9.2, "centre_eV": -3.35, "lower_mark_eV": -5.6, "upper_mark_eV": -1.5}, "C 2p": {"electrons_per_atom": 1.4, "centre_eV": -6.28, "lower_mark_eV": -7.2, "upper_mark_eV": -4.6}, "O 2p": {"electrons_per_atom": 4.8, "centre_eV": -3.43, "lower_mark_eV": -7.6, "upper_mark_eV": -0.7}}, "shares_within_0.3_eV_of_the_valence_band_top_percent": {"O 2p": 88, "Cu 3d": 9, "Sr 4d": 1, "the rest": 2}, "shares_within_0.3_eV_of_the_conduction_band_bottom_percent": {"Cu 3d": 68, "O 2p": 24, "C 2p": 2, "Sr 4d": 1, "the rest": 5}, "shares_of_the_highest_filled_state_percent": {"O 2p": 89, "Cu 3d": 9, "the rest": 2}, "shares_of_the_lowest_empty_state_percent": {"Cu 3d": 65, "O 2p": 26, "C 2p": 3, "Sr 4d": 1, "the rest": 5}, "other_spins_edge_below_the_valence_band_top_eV": 0.2, "other_spins_edge_above_the_conduction_band_bottom_eV": 3.14, "top_and_bottom_have_opposite_spins": true}, "structure": {"cell": {"a": 4.642, "b": 5.101, "c": 6.046, "alpha": 69.62, "beta": 71.76, "gamma": 63.19}, "sites": [["Sr", "1a", 0, 0, 0], ["Cu", "1h", 0.5, 0.5, 0.5], ["C", "2i", 0.1969, 0.2855, 0.2771], ["O", "2i", 0.1006, 0.6706, 0.7264], ["O", "2i", 0.2427, 0.5089, 0.2951], ["O", "2i", 0.4283, 0.0382, 0.2462]], "relaxed_in": "r²SCAN+U (U = 3 eV on Cu)", "starting_structure": "a calculated one from the Alexandria database"}, "ground_state": {"method": "r²SCAN+U", "program": "our DFT code", "energy_above_hull_meV_per_atom": 21, "magnetic_order": "ferromagnetic", "kind_of_order_is_decided_in_this_method": false}, "notes_on_the_results": {"notes": ["The remaining notes are on the crystal's structure and ground state.", "The crystal's relaxation began in space group R-3 with 10 atoms in the primitive cell, and didn't keep that symmetry.", "The magnetic order is undecided, since the lowest states are too close to rank with confidence.", "The gap depends on the order: in r²SCAN+U and on the same k-points, another state, with opposed spins and no net moment, has a gap that is 0.06 eV wider.", "The electrons with a U may settle in several states, and this is the lowest that a search found in this cell."]}, "run_times": {"this_property": ["Our DFT code, r²SCAN+U single point with density of states, 2 runs (10 atoms, 180 k-points, 1,820-point k-mesh for the density of states, spin-polarised): 54 to 66 s each on 16 vCPUs (AMD EPYC).", "Of these, the runs added for the analysis of the shells (methods run: r²SCAN+U) used 14 vCPU-minutes.", "Of these, the runs added for the analysis of the band edges (methods run: r²SCAN+U) used 18 vCPU-minutes.", "A calculation may also rest on runs that weren't added for it."]}}